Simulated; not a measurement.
{"formula": "KPd2O3", "space_group": "R-3m", "property": "dielectric response", "method": {"name": "r²SCAN perturbation theory, at 0 K", "program": "dft", "known_error": "In our tests against measurements, in r²SCAN, electronic permittivities over 5, in transition metals' compounds, were typically 16% too high (12 crystals), and static ones under 20 in those compounds were 13% off (10, mostly measured at room temperature)."}, "notes": ["In our tests on crystals that have gaps under 1.5 eV and no Pb or Bi, the electronic permittivity was up to 40% off.", "The indices and the reflectance, at normal incidence, hold well below the gap and above the vibrations, and the polarisability is by Clausius and Mossotti's relation. A single permittivity is a mean over directions, and the single index and the reflectance follow from the mean electronic permittivity. The principal indices are listed lowest first, and the birefringence is their spread.", "Tensors have x along a and y in the plane of a and b, and a Born tensor is that of the atom at its site's listed position, with a row for each direction of the field. An element's sites are numbered in the structure's order.", "The listed frequencies are harmonic, at Γ and transverse, with each degenerate set given once. Stability away from Γ wasn't calculated."], "caution": "Some of these results are doubtful; see the notes after them.", "structure": {"cell": {"a": 6.127, "c": 18.382}, "sites": [["K", "6c", 0, 0, 0.1706], ["Pd", "3a", 0, 0, 0], ["Pd", "9e", 0.5, 0, 0], ["O", "18h", 0.1668, 0.8332, 0.7213]], "relaxed_in": "r²SCAN", "starting_structure": "a measured one from the Crystallography Open Database"}, "values": {"static_permittivity": 8.11, "electronic_permittivity": 5.67, "ionic_permittivity": 2.44, "refractive_index": 2.38, "principal_refractive_indices": [1.67, 2.667, 2.667], "birefringence": 0.997, "reflectance_below_the_gap": 0.167, "electronic_polarisability_Å3_per_formula_unit": 14.5, "static_permittivity_tensor": [[9.98, 0, 0], [0, 9.98, 0], [0, 0, 4.39]], "electronic_permittivity_tensor": [[7.11, 0, 0], [0, 7.11, 0], [0, 0, 2.79]], "born_charges_e": [{"site": "K", "mean": 1.25, "tensor": [[0.93, 0, 0], [0, 0.93, 0], [0, 0, 1.88]]}, {"site": "Pd1", "mean": 3.52, "tensor": [[4.84, 0, 0], [0, 4.84, 0], [0, 0, 0.88]]}, {"site": "Pd2", "mean": 1.47, "tensor": [[3.54, 0, 0], [0, 0.61, 0.9], [0, 0.44, 0.25]]}, {"site": "O", "mean": -1.74, "tensor": [[-2.41, 0.44, 0.06], [0.44, -1.9, -0.03], [0.04, -0.02, -0.9]]}], "infrared_active_frequencies_cm-1": [100, 135, 164, 178, 215, 241, 319, 472, 485, 507, 550, 550], "permittivity_that_each_adds": [0.48, 0.01, 0.24, 0.02, 0.2, 0.01, 0.0, 0.01, 0.56, 0.28, 0.56, 0.07], "other_optical_frequencies_cm-1": [132, 170, 204, 365, 409, 469, 480, 493, 508, 551], "highest_polar_longitudinal_frequency_cm-1": 599}, "ground_state": {"method": "r²SCAN", "program": "dft", "energy_above_hull_meV_per_atom": 0, "magnetic_order": "none"}, "notes_on_the_results": {"notes": ["The k-mesh may be coarse for the vibrations. It wasn't refined further, since a small error in their forces would change the static permittivity by under 4%.", "The least direct gap is only 0.90 eV in r²SCAN, whose gaps are usually too narrow, so the electronic permittivity and the figures that grow with it may be too large. In our tests r²SCAN's ε∞ was 7% above measurement in GaAs, but 29% in Cu₂O, whose band edge has d states.", "Of the 2.44 that the ions add to the mean permittivity, 0.56 comes from the vibration at 485 cm⁻¹ (kinetic energy 84% O and 15% Pd), 0.56 from that at 550 cm⁻¹ (88% O and 12% Pd) and 0.48 from that at 100 cm⁻¹ (83% K and 16% Pd). The polar vibrations' mean frequency, weighted by what each adds and taken over inverse squares, is 190 cm⁻¹.", "The lowest optical vibration's kinetic energy is 83% K and 16% Pd, and the highest one's 100% O.", "The structure's symmetry forbids piezoelectricity.", "The remaining notes are on the crystal's structure and ground state.", "In our tests on compounds of Rh, Ir, Pd, Pt or Au with oxygen or a halogen, so narrow a gap in r²SCAN was typically 45 to 65% narrower than HSE06's, which may itself be too wide."]}, "run_times": {"this_property": ["r²SCAN DFPT Γ-point phonons, permittivity and Born charges with their ground state (12 atoms, 100 k-points, further k-points of its own for the field's response): 45 s on 16 vCPUs (AMD EPYC)."]}}